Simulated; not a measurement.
{"formula": "Gd3In", "space_group": "Pm-3m", "property": "plasma frequency and Fermi velocity", "method": {"name": "r²SCAN", "program": "The DFT code and BoltzTraP2 26.3.1", "known_error": "In our tests on 28 metals, its plasma frequencies missed the measured ones by 13% in the median and were mostly too high, most of all in the magnets Fe and FeSn, at 1.7 and 2.6 times the measured."}, "notes": ["BoltzTraP2 interpolated the bands from 182 irreducible k-points. The sums over the Fermi surface are at 300 K, without spin–orbit coupling. The plasma frequency is Drude's, unscreened. All electrons are taken to have one mean free path λ, which isn't calculated. Correlations that make electrons heavier are left out.", "These are the figures of the magnetic order that is given, and can change much with that order.", "The remaining notes are on the crystal's structure and ground state.", "r²SCAN can choose the wrong magnetic order in a metal."], "caution": "The crystal's structure or ground state is in some doubt; see the notes after the results.", "structure": {"cell": {"a": 4.887}, "sites": [["Gd", "3c", 0, 0.5, 0.5], ["In", "1a", 0, 0, 0]], "relaxed_in": "r²SCAN", "starting_structure": "a calculated one from the Materials Project"}, "values": {"plasma_frequency_eV": 3.02, "rms_fermi_velocity_1e5_m_per_s": 3.64, "resistivity_times_mean_free_path_1e-16_ohm_m2": 21.3, "spin_polarisation_of_current_percent": 39}, "ground_state": {"method": "r²SCAN", "program": "dft", "energy_above_hull_meV_per_atom": 0, "magnetic_order": "ferromagnetic"}, "notes_on_the_results": {"notes": ["The mean plasma frequency is 2.52 eV for the majority spin and 1.67 eV for the minority spin, which add in squares. In these sums the two spins have 0.51 and 0.26 states per eV and atom, with root-mean-square velocities of 3.72 and 3.48 × 10⁵ m/s. With one relaxation time, the current's spin polarisation is 39%, in favour of the majority spin.", "The remaining notes are on the crystal's structure and ground state.", "Learned potentials relaxed some other structures of this formula and put them higher, and DFT didn't calculate them, so one may still be lower."]}, "run_times": {"this_property": ["r²SCAN single point with band energies, 2 runs (4 atoms, 2,048 k-points, spin-polarised): 41 s (bands at 40 k-points) and 48 s (bands at 85 k-points) on 4 vCPUs (Intel Xeon).", "r²SCAN single point with band energies, 3 runs (4 atoms, 2,048 k-points, spin-polarised): from 15 s (bands at 182 k-points) to 17 s (bands at 320 k-points) on 16 vCPUs (Intel Xeon), summing to 48 s.", "BoltzTraP2, band interpolation and Boltzmann transport, 3 runs (4 atoms, 10 bands): from 7 s (85 irreducible k-points) to 8 s (40 irreducible k-points) on 4 vCPUs (AMD EPYC), summing to 22 s.", "Together these used 20 vCPU-minutes."]}}